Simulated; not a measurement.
{"formula": "Cu3Ga2Cr12Se24", "space_group": "I-4m2", "property": "magnetic moments under pressure", "method": {"name": "r²SCAN, from cells of slightly less and more volume with the shape and atoms relaxed, at 0 K", "program": "dft", "known_error": "In our tests of r²SCAN on three strongly magnetic metals, the net moment's fall with pressure was within 12% of the measured one in two of them, but three times too small in YFe₂, and in 29 crystals whose d ln m/d ln V was 1 or more, another meta-GGA found no magnetic order in half, and typically differed by a factor of two in the rest."}, "notes": ["The remaining notes are on the crystal's structure and ground state.", "Without a U, r²SCAN can turn an insulating sulfide or selenide with moments into a metal, as r²SCAN did GaV₄S₈ in our tests, though most such metals had no gap in HSE06 either.", "r²SCAN can give a metal moments that are too large, or that the real one lacks, and can choose the wrong order."], "values": {"log_moment_slope_with_log_volume": 0.53, "hydrostatic_bulk_modulus_GPa": 69.6}, "structure": {"cell": {"a": 7.386, "c": 31.263}, "sites": [["Cu", "2a", 0, 0, 0], ["Cu", "4f", 0, 0.5, 0.0825], ["Ga", "4e", 0, 0, 0.3323], ["Cr", "8i", 0.2351, 0, 0.7935], ["Cr", "8i", 0.2426, 0, 0.1256], ["Cr", "8i", 0.2495, 0, 0.4595], ["Se", "8i", 0.2353, 0, 0.539], ["Se", "8i", 0.2348, 0, 0.8737], ["Se", "8i", 0.2373, 0, 0.2058], ["Se", "8i", 0.266, 0, 0.0438], ["Se", "8i", 0.2676, 0, 0.3778], ["Se", "8i", 0.2691, 0, 0.7115]], "relaxed_in": "r²SCAN", "starting_structure": "a guess, made by putting other elements into another crystal's structure, and relaxing or resizing it with learned potentials"}, "ground_state": {"method": "r²SCAN", "program": "dft", "energy_above_hull_meV_per_atom": 2, "magnetic_order": "ferromagnetic"}, "notes_on_the_results": {"notes": ["With 2% less and more volume (steps of 0.02 in ln V), and the shape and atoms relaxed, in the same magnetic order, the pressure changes by +1.45 and −1.33 GPa, which is a bulk modulus of 69.6 GPa. Each 1% of volume changes a by 0.33% and c by 0.33%.", "The integral of the spin density's size, which is 1.07 μB per atom, changes by −1.06% when squeezed and by +1.07% when stretched, so d ln m/d ln V is 0.53. The net moment changes by −0.028 and +0.024 μB per formula unit."]}, "run_times": {"this_property": ["r²SCAN relaxation in a fixed cell, 5 runs (41 atoms, 100 k-points, spin-polarised): from 4.0 min (3 steps) to 8.8 min (4 steps) on 16 vCPUs (Intel Xeon), summing to 33 min."]}}